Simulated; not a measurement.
{"formula": "Y9InSi3S21", "space_group": "R3", "property": "refractive index and optical absorption", "method": {"name": "r²SCAN by independent particles, moved to HSE06's gap, without excitons, local fields, phonons or spin–orbit coupling", "program": "dft", "known_error": "In our tests on 54 crystals with direct gaps over 1.2 eV, it missed the refractive index measured below the gap by 3% on average, while Abbe numbers were about a quarter too high, and absorption near the edge was often only half the measured."}, "notes": ["The onsets share the error of HSE06's gap. In our tests on 150 semiconductors to which it gave 1 to 4 eV, HSE06 missed the measured gap by 0.3 eV on average, and was up to about 1 eV too narrow in ionic ones.", "Coordinates of k are in the reciprocal axes of the conventional cell.", "The remaining notes are on the crystal's structure and ground state.", "The gap in r²SCAN is typically 20 to 30% too narrow, by our tests."], "values": {"refractive_index_at_long_wavelengths": 2.52, "electronic_permittivity": 6.35, "refractive_index_at_589_nm": 2.65, "refractive_index_at_589_nm_by_polarisation": {"across c": 2.65, "along c": 2.66}, "birefringence_at_long_wavelengths": 0.006, "birefringence_at_589_nm": 0.004, "abbe_number": 15, "onset_of_direct_absorption_at_1_per_μm_eV": 3.38, "onset_above_band_gap_eV": 0.38, "onset_of_direct_absorption_at_10_per_μm_eV": 3.79, "direct_absorption_at_589_nm_per_μm": 0, "efficiency_of_an_ideal_solar_cell_0.5_μm_thick_by_direct_absorption_percent": 2.1}, "structure": {"cell": {"a": 17.138, "c": 17.038}, "sites": [["Y", "9b", 0.0305, 0.1983, 0], ["Y", "9b", 0.0323, 0.1879, 0.6613], ["Y", "9b", 0.0348, 0.1998, 0.3218], ["Y", "9b", 0.1665, 0.6987, 0.489], ["Y", "9b", 0.1679, 0.7009, 0.166], ["Y", "9b", 0.1771, 0.6979, 0.8279], ["In", "3a", 0, 0, 0.4005], ["In", "3a", 0, 0, 0.9008], ["Si", "9b", 0.0011, 0.6698, 0.0237], ["Si", "9b", 0.0034, 0.3335, 0.5238], ["S", "9b", 0.0047, 0.6691, 0.9006], ["S", "9b", 0.0054, 0.3367, 0.4006], ["S", "9b", 0.0153, 0.5604, 0.4061], ["S", "9b", 0.0219, 0.1374, 0.4793], ["S", "9b", 0.0225, 0.5635, 0.7411], ["S", "9b", 0.0222, 0.139, 0.8198], ["S", "9b", 0.0233, 0.5676, 0.073], ["S", "9b", 0.0227, 0.1417, 0.1525], ["S", "9b", 0.1202, 0.3515, 0.9074], ["S", "9b", 0.1247, 0.3506, 0.5741], ["S", "9b", 0.1243, 0.3585, 0.2388], ["S", "9b", 0.1366, 0.1169, 0.9799], ["S", "9b", 0.1396, 0.1149, 0.3192], ["S", "9b", 0.1422, 0.1192, 0.6524]], "relaxed_in": "r²SCAN", "starting_structure": "a guess, made by putting other elements into another crystal's structure, and relaxing or resizing it with learned potentials"}, "ground_state": {"method": "r²SCAN", "program": "dft", "energy_above_hull_meV_per_atom": 1, "magnetic_order": "none"}, "notes_on_the_results": {"notes": ["Every transition is moved up by 0.58 eV, which makes the least direct gap 3.05 eV, as in HSE06. The band gap in HSE06 is 3.00 eV, and without phonons nothing is absorbed between the two. The calculated cell is nearly 3 copies of a smaller one, whose bands it folds together, so the least direct gap here may be an indirect gap of that smaller cell.", "The transition across r²SCAN's least direct gap, at a point near k = (0, 0, 1) in this cell's folded zone, is weak: its Kane energy 2|p|²/m is 0.05 eV, as a mean over polarisations (0.08 across c and 0.00 along c). That is summed over the 2 transitions within about 0.03 eV of the lowest. The first transition at that point whose mean Kane energy is 1 eV or more lies 0.85 eV higher.", "Direct absorption that is under 1 per μm, but can still matter in a thick piece, begins at the least direct gap of 3.05 eV.", "Some polarisation reaches 1 per μm at 3.35 eV, and at 3.47 eV all of them do, a spread of 0.12 eV. By axis, it is first reached at 3.35 eV across c and 3.47 eV along c.", "Up to 10 eV, the mean ε₂, smoothed by 0.1 eV, has a peak of 11 at 5.9 eV.", "Sunlight (AM1.5G) offers 1.9 mA/cm² above the band gap of 3.00 eV, of which a film 500 nm thick on a mirror, with no reflection at its front, absorbs 0.8 by direct transitions. With only the radiative loss of a perfect absorber with that gap, a film's efficiency would be 2.1%."]}, "run_times": {"this_property": ["HSE06 single point with band energies (68 atoms, 4 k-points, bands at 3 k-points): 3.9 min on 32 vCPUs (Intel Xeon).", "r²SCAN single point with independent-particle optics (68 atoms, 3×3×3 k-mesh, 611 bands, k·p interpolation between the k-points): 4.2 min on 16 vCPUs (Intel Xeon).", "r²SCAN single point with independent-particle optics (68 atoms, 3×3×3 k-mesh, 1 k-point for the optics, 199 empty bands): 3.1 min on 16 vCPUs (Intel Xeon).", "Together these used 4.0 vCPU-hours."]}}